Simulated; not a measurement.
{"formula": "Sr2BiGaO6", "space_group": "I4/m", "property": "Seebeck coefficient against doping and temperature", "of": {"carriers": "electrons"}, "method": {"name": "Boltzmann equation at a constant relaxation time, on HSE06's bands with spin–orbit coupling, as our own script fitted them to its levels and r²SCAN's", "program": "The DFT code and BoltzTraP2 26.3.1", "known_error": "In our only tests with gaps over 1 eV in r²SCAN, on three oxides and TiCoSb, whose gaps reach 2.2 eV, it fell short of all 14 measured coefficients, typically by a third."}, "notes": ["BoltzTraP2 interpolated the bands from 218 k-points that symmetry leaves distinct, and misses further points near the edges by about 5 meV.", "Each mass is that of one parabolic band with as many electrons and the same conductivity or Seebeck coefficient.", "The values without an axis are for grains of all orientations side by side.", "While one sign of carrier conducts, the coefficient depends on how the relaxation time changes with energy, and not on its length. The second set of values has scattering in proportion to the density of states, which in doped crystals missed measurements by more, nearly always falling short, and sometimes had the wrong sign.", "The highest power factor is sought among the dopings of 10¹⁷ to 10²¹ per cm³ that give the coefficient the carriers' own sign, and leave the Fermi level within 0.5 eV of the gap.", "Doping only moves the Fermi level in the static crystal's bands, which is crude at 10²¹ per cm³. Phonon drag and polarons are left out, and whether the crystal can be so doped or so heated isn't calculated."], "caution": "Some of these results are doubtful; see the notes after them.", "structure": {"cell": {"a": 5.623, "c": 8.225}, "sites": [["Sr", "4d", 0, 0.5, 0.25], ["Bi", "2a", 0, 0, 0], ["Ga", "2b", 0, 0, 0.5], ["O", "4e", 0, 0, 0.2544], ["O", "8h", 0.2058, 0.3096, 0]], "relaxed_in": "r²SCAN", "starting_structure": "a calculated one from the Alexandria database"}, "values": {"net_doping_per_cm3": [1e+18, 1e+19, 1e+20, 1e+21], "seebeck_coefficient_microvolt_per_K": {"300 K": [-342, -158, -44, null], "600 K": [-431, -239, -85, null], "900 K": [-485, -290, -120, null]}, "seebeck_coefficient_with_scattering_by_density_of_states_microvolt_per_K": {"300 K": [-293, -119, -24, null], "600 K": [-381, -192, -51, null], "900 K": [-433, -240, -78, null]}, "seebeck_coefficient_by_axis_microvolt_per_K": {"a": {"300 K": [-341, -157, -44, null], "600 K": [-430, -238, -84, null], "900 K": [-484, -290, -120, null]}, "c": {"300 K": [-343, -159, -44, null], "600 K": [-433, -240, -86, null], "900 K": [-487, -292, -121, null]}}, "conductivity_over_relaxation_time_1e18_per_ohm_m_s": {"300 K": [0.09, 0.89, 8.1, null], "600 K": [0.087, 0.86, 8.0, null], "900 K": [0.084, 0.83, 7.8, null]}, "conductivity_over_relaxation_time_by_axis_1e18_per_ohm_m_s": {"a": {"300 K": [0.086, 0.85, 7.6, null], "600 K": [0.083, 0.82, 7.5, null], "900 K": [0.079, 0.79, 7.3, null]}, "c": {"300 K": [0.099, 0.98, 9.1, null], "600 K": [0.096, 0.96, 9.0, null], "900 K": [0.094, 0.93, 8.8, null]}}, "fermi_level_above_the_conduction_band_bottom_eV": {"300 K": [-0.04, 0.04, 0.24, null], "600 K": [-0.13, 0.0, 0.23, null], "900 K": [-0.24, -0.05, 0.21, null]}, "conductivity_mass_in_electron_masses": {"300 K": [0.31, 0.32, 0.35, null], "600 K": [0.32, 0.33, 0.35, null], "900 K": [0.34, 0.34, 0.36, null]}, "seebeck_mass_in_electron_masses": {"300 K": [0.31, 0.31, 0.32, null], "600 K": [0.31, 0.31, 0.32, null], "900 K": [0.31, 0.31, 0.32, null]}, "highest_power_factor_over_relaxation_time_1e10_W_per_m_K2_s": {"300 K": 2.3, "600 K": 6.3, "900 K": 11}, "doping_at_that_power_factor_per_cm3": {"300 K": 1e+19, "600 K": 4e+19, "900 K": 8e+19}, "seebeck_coefficient_at_that_power_factor_microvolt_per_K": {"300 K": -134, "600 K": -134, "900 K": -134}, "gap_of_these_bands_eV": 1.8}, "ground_state": {"method": "r²SCAN", "program": "dft", "energy_above_hull_meV_per_atom": 22, "magnetic_order": "none"}, "notes_on_the_results": {"notes": ["The bands are r²SCAN's, corrected by a fit to HSE06's own levels at 74 k-points. Near the edges the fit misses a point that is left out of it by about 14 meV, on average.", "The bands have a gap of 1.80 eV, against a gap of 1.02 eV in r²SCAN with spin–orbit coupling.", "Within 0.3 eV of their bottom, the conduction bands have minima at Γ (one valley). Near the valence band's top the fit misses one of HSE06's own levels by 46 meV.", "A null Seebeck coefficient at one doping is where the Fermi level would lie over 0.5 eV beyond the gap, which wasn't calculated.", "The remaining notes are on the crystal's structure and ground state.", "At its size, the gap in r²SCAN is typically 20 to 40% too narrow, by our tests, and can be under half the real one."]}, "run_times": {"this_property": ["r²SCAN+SOC single point with band energies, 7 runs (10 atoms, 5×5×5 k-mesh): from 5 s (bands at 14 k-points) to 20 s (bands at 93 k-points) on 16 vCPUs, summing to 81 s.", "Gaussian-process model of a hybrid's correction to the bands, 4 runs: 1 to 2 s each on 4 vCPUs (AMD EPYC), summing to 7 s.", "HSE06+SOC single point with band energies, 3 runs (10 atoms, 3×3×3 k-mesh, light settings): from 24 s (bands at 20 k-points) to 1.9 min (bands at 28 k-points) on 16 vCPUs, summing to 2.7 min.", "BoltzTraP2, band interpolation and Boltzmann transport (10 atoms, 11 bands, 218 irreducible k-points): 6 s on 4 vCPUs (AMD EPYC).", "BoltzTraP2, band interpolation and search for valleys (10 atoms, 11 bands, 218 irreducible k-points): 3 s on 4 vCPUs (AMD EPYC).", "Together these used 66 vCPU-minutes."]}}